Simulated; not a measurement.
{"formula": "BiTaW2O10", "space_group": "Amm2", "property": "band gap under pressure", "method": {"name": "r²SCAN, from cells of slightly less and more volume with the shape and atoms relaxed, at 0 K", "program": "dft", "known_error": "In our tests of r²SCAN on nine mostly stiff crystals without moments, the gap's dE/d ln V was on average 1.0 eV from the measured one and its dE/dP 7 meV per GPa, though a soft crystal's error per GPa can be many times that."}, "notes": ["The slopes leave out spin–orbit coupling, which can change them.", "The remaining notes are on the crystal's structure and ground state.", "The gap in r²SCAN is typically 20 to 30% too narrow, by our tests."], "caution": "Some of these results are doubtful; see the notes after them.", "values": {"gap_slope_with_pressure_meV_per_GPa": null, "gap_slope_with_log_volume_eV": null, "least_direct_gap_slope_with_log_volume_eV": null, "hydrostatic_bulk_modulus_GPa": 124}, "structure": {"cell": {"a": 3.77, "b": 12.885, "c": 7.786}, "sites": [["Bi", "2a", 0, 0, 0], ["Ta", "2a", 0, 0, 0.4768], ["W", "4d", 0, 0.2454, 0.7435], ["O", "2b", 0.5, 0, 0.4343], ["O", "2b", 0.5, 0, 0.8745], ["O", "4d", 0, 0.1128, 0.2775], ["O", "4d", 0, 0.1126, 0.636], ["O", "4d", 0, 0.2017, 0.9607], ["O", "4e", 0.5, 0.2521, 0.2127]], "relaxed_in": "r²SCAN", "starting_structure": "a calculated one from the Alexandria database"}, "ground_state": {"method": "r²SCAN", "program": "dft", "energy_above_hull_meV_per_atom": 101, "band_gap_eV": 1.2, "band_gap_with_spin_orbit_eV": 1.24, "magnetic_order": "none"}, "notes_on_the_results": {"notes": ["With 2% less and more volume (steps of 0.02 in ln V), and the shape and atoms relaxed, the pressure changes by +2.80 and −2.16 GPa, which is a bulk modulus of 124 GPa. Each 1% of volume changes a by 0.12%, b by 0.10% and c by 0.78%.", "The r²SCAN gap changes by −48 meV when squeezed and by +60 meV when stretched. Those make no single slope. The squeezed side alone gives a dE/d ln V of 2.42 eV and the stretched side 3.02, and neither counts as a result.", "The least direct gap changes by −51 meV when squeezed and by +62 meV when stretched. Those make no single slope. The squeezed side alone gives a dE/d ln V of 2.56 eV and the stretched side 3.11, and neither counts as a result.", "A small strain leads to a lower energy, so the structure may be unstable, and these results are for it with its symmetry kept."]}, "run_times": {"this_property": ["r²SCAN relaxation in a fixed cell, 8 runs (14 atoms, 224 k-points): from 10 s (4 steps) to 36 s (7 steps) on 16 vCPUs, summing to 3.0 min.", "r²SCAN single point with band energies, 3 runs (14 atoms, 54 k-points): from 16 s (bands at 50 k-points) to 17 s (bands at 40 k-points) on 4 vCPUs (Intel Xeon), summing to 49 s.", "Together these used 52 vCPU-minutes."]}}